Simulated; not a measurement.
{"formula": "C22H24N2O6S", "space_group": "P1", "property": "electric field gradients and quadrupole couplings", "method": {"name": "r²SCAN+rVV10", "program": "dft", "known_error": "In our tests on 74 crystals, 83 quadrupole couplings of various elements lay typically 10% from the measured ones, and within 25% four times in five, though small ones can be far off."}, "notes": ["The gradients are for atoms at rest. Vzz is the tensor's principal value of largest size. A coupling is the size of eQVzz/h, for the isotope's tabulated quadrupole moment Q (Stone, IAEA, INDC(NDS)-0833, 2021). A site's number counts its element's sites in the structure's order.", "Our tests had no ²H, and no ¹⁴N in a molecule. Where water or a CH₃, NH₃ or NH₄ group turns, a measured coupling is an average, and can be far smaller.", "The remaining notes are on the crystal's structure and ground state.", "In a crystal of molecules, the gap in r²SCAN+rVV10 was typically 35 to 45% narrower than by G₀W₀ in our tests."], "caution": "Some of these results are doubtful; see the notes after them.", "structure": {"cell": {"a": 7.707, "b": 7.958, "c": 8.722, "alpha": 103.64, "beta": 93.78, "gamma": 91.35}, "sites": [["C", "1a", 0, 0, 0], ["C", "1a", 0.0033, 0.1951, 0.0122], ["C", "1a", 0.0655, 0.8718, 0.2116], ["C", "1a", 0.1354, 0.9489, 0.1089], ["C", "1a", 0.1529, 0.8125, 0.3419], ["C", "1a", 0.157, 0.4648, 0.9892], ["C", "1a", 0.1725, 0.27, 0.9679], ["C", "1a", 0.2188, 0.1838, 0.8008], ["C", "1a", 0.3625, 0.4599, 0.4799], ["C", "1a", 0.3906, 0.2846, 0.4241], ["C", "1a", 0.4191, 0.7723, 0.4758], ["C", "1a", 0.4424, 0.5822, 0.414], ["C", "1a", 0.4991, 0.2305, 0.3022], ["C", "1a", 0.548, 0.5265, 0.2891], ["C", "1a", 0.5769, 0.3519, 0.2336], ["C", "1a", 0.6563, 0.5261, 0.8439], ["C", "1a", 0.697, 0.3696, 0.7474], ["C", "1a", 0.7115, 0.6802, 0.8089], ["C", "1a", 0.7959, 0.3728, 0.6207], ["C", "1a", 0.8081, 0.6809, 0.6792], ["C", "1a", 0.8524, 0.5246, 0.5843], ["C", "1a", 0.8728, 0.8453, 0.1816], ["H", "1a", 0.0142, 0.9309, 0.8769], ["H", "1a", 0.0546, 0.4934, 0.9069], ["H", "1a", 0.1117, 0.1894, 0.7135], ["H", "1a", 0.1243, 0.5243, 0.1094], ["H", "1a", 0.2498, 0.0482, 0.7882], ["H", "1a", 0.2727, 0.9754, 0.1039], ["H", "1a", 0.2785, 0.2503, 0.0511], ["H", "1a", 0.2783, 0.5275, 0.9693], ["H", "1a", 0.2779, 0.5023, 0.5752], ["H", "1a", 0.333, 0.2494, 0.7701], ["H", "1a", 0.3279, 0.1897, 0.4754], ["H", "1a", 0.3495, 0.7977, 0.5832], ["H", "1a", 0.5431, 0.8457, 0.4985], ["H", "1a", 0.5219, 0.0939, 0.26], ["H", "1a", 0.5789, 0.5297, 0.9437], ["H", "1a", 0.6075, 0.6225, 0.2369], ["H", "1a", 0.6605, 0.3091, 0.1377], ["H", "1a", 0.6544, 0.2472, 0.7687], ["H", "1a", 0.8029, 0.8979, 0.286], ["H", "1a", 0.8372, 0.7066, 0.14], ["H", "1a", 0.8451, 0.8008, 0.6492], ["H", "1a", 0.8945, 0.2215, 0.9354], ["H", "1a", 0.9274, 0.5215, 0.4835], ["H", "1a", 0.9798, 0.2593, 0.1342], ["O", "1a", 0.0748, 0.7413, 0.4273], ["O", "1a", 0.3254, 0.8448, 0.3576], ["O", "1a", 0.5287, 0.8414, 0.0317], ["O", "1a", 0.6408, 0.0034, 0.843], ["O", "1a", 0.7813, 0.0747, 0.5463], ["O", "1a", 0.9428, 0.2117, 0.4176], ["N", "1a", 0.8361, 0.9396, 0.0568], ["N", "1a", 0.8429, 0.2081, 0.5204], ["S", "1a", 0.6639, 0.8786, 0.937]], "relaxed_in": "r²SCAN+rVV10", "starting_structure": "a measured one from the Crystallography Open Database"}, "values": {"sites": {"C1": {"Vzz_1e21_V_per_m2": 3.46, "asymmetry": 0.04}, "C2": {"Vzz_1e21_V_per_m2": 0.99, "asymmetry": 0.56}, "C3": {"Vzz_1e21_V_per_m2": -1.71, "asymmetry": 1.0}, "C4": {"Vzz_1e21_V_per_m2": 3.56, "asymmetry": 0.43}, "C5": {"Vzz_1e21_V_per_m2": -3.26, "asymmetry": 0.93}, "C6": {"Vzz_1e21_V_per_m2": 0.4, "asymmetry": 0.3}, "C7": {"Vzz_1e21_V_per_m2": -0.73, "asymmetry": 0.32}, "C8": {"Vzz_1e21_V_per_m2": 0.34, "asymmetry": 0.34}, "C9": {"Vzz_1e21_V_per_m2": 2.97, "asymmetry": 0.2}, "C10": {"Vzz_1e21_V_per_m2": 3.08, "asymmetry": 0.1}, "C11": {"Vzz_1e21_V_per_m2": 4.82, "asymmetry": 0.26}, "C12": {"Vzz_1e21_V_per_m2": 2.53, "asymmetry": 0.49}, "C13": {"Vzz_1e21_V_per_m2": 3.1, "asymmetry": 0.05}, "C14": {"Vzz_1e21_V_per_m2": 2.86, "asymmetry": 0.18}, "C15": {"Vzz_1e21_V_per_m2": 2.94, "asymmetry": 0.15}, "C16": {"Vzz_1e21_V_per_m2": 2.94, "asymmetry": 0.22}, "C17": {"Vzz_1e21_V_per_m2": 3.54, "asymmetry": 0.29}, "C18": {"Vzz_1e21_V_per_m2": -2.27, "asymmetry": 0.73}, "C19": {"Vzz_1e21_V_per_m2": -3.2, "asymmetry": 0.52}, "C20": {"Vzz_1e21_V_per_m2": 3.13, "asymmetry": 0.25}, "C21": {"Vzz_1e21_V_per_m2": 3.73, "asymmetry": 0.3}, "C22": {"Vzz_1e21_V_per_m2": 3.42, "asymmetry": 0.25}, "H1": {"Vzz_1e21_V_per_m2": 2.6, "asymmetry": 0.07, "isotope": "2H", "quadrupole_coupling_size_MHz": 0.18, "highest_NQR_line_MHz": 0.138}, "H2": {"Vzz_1e21_V_per_m2": 2.77, "asymmetry": 0.03, "isotope": "2H", "quadrupole_coupling_size_MHz": 0.192, "highest_NQR_line_MHz": 0.145}, "H3": {"Vzz_1e21_V_per_m2": 2.84, "asymmetry": 0.02, "isotope": "2H", "quadrupole_coupling_size_MHz": 0.196, "highest_NQR_line_MHz": 0.148}, "H4": {"Vzz_1e21_V_per_m2": 2.82, "asymmetry": 0.03, "isotope": "2H", "quadrupole_coupling_size_MHz": 0.195, "highest_NQR_line_MHz": 0.148}, "H5": {"Vzz_1e21_V_per_m2": 2.82, "asymmetry": 0.03, "isotope": "2H", "quadrupole_coupling_size_MHz": 0.195, "highest_NQR_line_MHz": 0.148}, "H6": {"Vzz_1e21_V_per_m2": 2.85, "asymmetry": 0.04, "isotope": "2H", "quadrupole_coupling_size_MHz": 0.197, "highest_NQR_line_MHz": 0.15}, "H7": {"Vzz_1e21_V_per_m2": 2.67, "asymmetry": 0.01, "isotope": "2H", "quadrupole_coupling_size_MHz": 0.184, "highest_NQR_line_MHz": 0.138}, "H8": {"Vzz_1e21_V_per_m2": 2.82, "asymmetry": 0.03, "isotope": "2H", "quadrupole_coupling_size_MHz": 0.195, "highest_NQR_line_MHz": 0.147}, "H9": {"Vzz_1e21_V_per_m2": 2.87, "asymmetry": 0.06, "isotope": "2H", "quadrupole_coupling_size_MHz": 0.198, "highest_NQR_line_MHz": 0.152}, "H10": {"Vzz_1e21_V_per_m2": 2.82, "asymmetry": 0.03, "isotope": "2H", "quadrupole_coupling_size_MHz": 0.195, "highest_NQR_line_MHz": 0.147}, "H11": {"Vzz_1e21_V_per_m2": 2.9, "asymmetry": 0.05, "isotope": "2H", "quadrupole_coupling_size_MHz": 0.2, "highest_NQR_line_MHz": 0.153}, "H12": {"Vzz_1e21_V_per_m2": 2.72, "asymmetry": 0.08, "isotope": "2H", "quadrupole_coupling_size_MHz": 0.188, "highest_NQR_line_MHz": 0.145}, "H13": {"Vzz_1e21_V_per_m2": 2.69, "asymmetry": 0.07, "isotope": "2H", "quadrupole_coupling_size_MHz": 0.186, "highest_NQR_line_MHz": 0.143}, "H14": {"Vzz_1e21_V_per_m2": 2.82, "asymmetry": 0.04, "isotope": "2H", "quadrupole_coupling_size_MHz": 0.195, "highest_NQR_line_MHz": 0.148}, "H15": {"Vzz_1e21_V_per_m2": 2.85, "asymmetry": 0.05, "isotope": "2H", "quadrupole_coupling_size_MHz": 0.197, "highest_NQR_line_MHz": 0.15}, "H16": {"Vzz_1e21_V_per_m2": 2.88, "asymmetry": 0.07, "isotope": "2H", "quadrupole_coupling_size_MHz": 0.199, "highest_NQR_line_MHz": 0.153}, "H17": {"Vzz_1e21_V_per_m2": 2.87, "asymmetry": 0.06, "isotope": "2H", "quadrupole_coupling_size_MHz": 0.199, "highest_NQR_line_MHz": 0.152}, "H18": {"Vzz_1e21_V_per_m2": 2.73, "asymmetry": 0.03, "isotope": "2H", "quadrupole_coupling_size_MHz": 0.189, "highest_NQR_line_MHz": 0.143}, "H19": {"Vzz_1e21_V_per_m2": 2.66, "asymmetry": 0.05, "isotope": "2H", "quadrupole_coupling_size_MHz": 0.184, "highest_NQR_line_MHz": 0.14}, "H20": {"Vzz_1e21_V_per_m2": 2.62, "asymmetry": 0.06, "isotope": "2H", "quadrupole_coupling_size_MHz": 0.181, "highest_NQR_line_MHz": 0.139}, "H21": {"Vzz_1e21_V_per_m2": 2.79, "asymmetry": 0.04, "isotope": "2H", "quadrupole_coupling_size_MHz": 0.193, "highest_NQR_line_MHz": 0.147}, "H22": {"Vzz_1e21_V_per_m2": 2.73, "asymmetry": 0.02, "isotope": "2H", "quadrupole_coupling_size_MHz": 0.188, "highest_NQR_line_MHz": 0.142}, "H23": {"Vzz_1e21_V_per_m2": 2.82, "asymmetry": 0.02, "isotope": "2H", "quadrupole_coupling_size_MHz": 0.195, "highest_NQR_line_MHz": 0.147}, "H24": {"Vzz_1e21_V_per_m2": 2.68, "asymmetry": 0.03, "isotope": "2H", "quadrupole_coupling_size_MHz": 0.185, "highest_NQR_line_MHz": 0.14}, "O1": {"Vzz_1e21_V_per_m2": -15.1, "asymmetry": 0.02, "isotope": "17O", "quadrupole_coupling_size_MHz": 9.35, "highest_NQR_line_MHz": 2.8}, "O2": {"Vzz_1e21_V_per_m2": 15.7, "asymmetry": 0.42, "isotope": "17O", "quadrupole_coupling_size_MHz": 9.69, "highest_NQR_line_MHz": 2.82}, "O3": {"Vzz_1e21_V_per_m2": 11.4, "asymmetry": 0.18, "isotope": "17O", "quadrupole_coupling_size_MHz": 7.08, "highest_NQR_line_MHz": 2.11}, "O4": {"Vzz_1e21_V_per_m2": 11.4, "asymmetry": 0.19, "isotope": "17O", "quadrupole_coupling_size_MHz": 7.08, "highest_NQR_line_MHz": 2.11}, "O5": {"Vzz_1e21_V_per_m2": -22.5, "asymmetry": 0.64, "isotope": "17O", "quadrupole_coupling_size_MHz": 13.9, "highest_NQR_line_MHz": 3.9}, "O6": {"Vzz_1e21_V_per_m2": -22.6, "asymmetry": 0.61, "isotope": "17O", "quadrupole_coupling_size_MHz": 14.0, "highest_NQR_line_MHz": 3.95}, "N1": {"Vzz_1e21_V_per_m2": -11.1, "asymmetry": 0.08, "Vzz_axis": "at 77° to its shortest bond (to C)", "isotope": "14N", "quadrupole_coupling_size_MHz": 5.48, "highest_NQR_line_MHz": 4.22}, "N2": {"Vzz_1e21_V_per_m2": -2.46, "asymmetry": 0.03, "Vzz_axis": "at 61° to its shortest bond (to O)", "isotope": "14N", "quadrupole_coupling_size_MHz": 1.22, "highest_NQR_line_MHz": 0.92}, "S": {"Vzz_1e21_V_per_m2": 3.52, "asymmetry": 0.25, "isotope": "33S", "quadrupole_coupling_size_MHz": 5.91, "highest_NQR_line_MHz": 2.99}}}, "ground_state": {"method": "r²SCAN+rVV10", "program": "dft", "energy_above_hull_meV_per_atom": 270, "magnetic_order": "none"}, "notes_on_the_results": {"notes": ["By Löwdin's projections, N1's p orbital along the axis of Vzz holds 1.72 electrons, and the two across it 1.18 each on average; N2's p orbital along the axis of Vzz holds 1.13 electrons, and the two across it 1.06 each on average. These counts move charge from anions to cations, so they compare only between sites with like neighbours, and to about 0.03 electron. In our tests such counts followed large changes of a gradient, but not always those of about 10%.", "Where the asymmetry is near 1, Vzz's sign and axis say little."]}, "run_times": {"this_property": ["r²SCAN+rVV10 single point with electric field gradients (55 atoms, 90 k-points): 39 s on 16 vCPUs (AMD EPYC).", "r²SCAN+rVV10 single point (55 atoms, 90 k-points): 59 s on 16 vCPUs (AMD EPYC).", "Together these used 26 vCPU-minutes."]}}